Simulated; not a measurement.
{"fragment": "CH3", "formula": "CH3", "covered_by": "I*, 9 in the cell, or 6.4 a nm²", "face": "Al₃Ti(110)", "about": "Part of a network of reactions for the thermal atomic layer deposition of Al3Ti on itself. The slab was cut from the crystal at rev-vdW-DF2's lattice (a = 3.833, c = 8.610 Å), and is 8.1 Å thick, with its lowest 57% of atoms held and Al outermost. In rev-vdW-DF2 it had the lowest surface energy of 23 endings of 9 low-index faces that aren't polar, each in its smallest cell, at chemical potentials midway between those of the film's equilibria with its two neighbouring solids. In rev-vdW-DF2's tests of this slab with Cl, CO and an adatom, a finer k-mesh than the energies' moved an energy of adsorption by up to 0.03 eV (1.9%), a wider cell (where the site was the same) by 0.007 eV (0.5%), and more held layers by 0.07 eV (4.5%), where the percentages are of those energies' mean size.", "method": "Plane-wave PAW DFT in our DFT code. rev-vdW-DF2 made the structures and vibrations, from starts that learned potentials proposed, and r²SCAN+rVV10, optB88-vdW and RPBE are single points on those structures. optB88-vdW is close kin to rev-vdW-DF2, so their agreement shows little. RPBE has no dispersion, so it binds large fragments too weakly, to the slab and to each other. A star marks what is adsorbed. Energies are electronic, with no zero-point energy unless they say so. PET-MAD ran with D3 dispersion. The slab is Al66Ti18, with its lowest 48 atoms held, in a cell of 1.40 nm² by 25 Å, with a dipole correction. Its k-mesh is 2×2 shifted for structures and 3×3 shifted for energies, which are extrapolated from a Gaussian smearing of 0.2 eV. Each energy had a search for lower electronic states. rev-vdW-DF2's also tested for a magnet, and the other methods have spin only where it found one. In a bond or a structure the slab's atoms are marked (s) and the layer's (l), and z is from the slab's highest atom under the layer alone. Atoms count as bonded within 1.22 times the sum of their covalent radii plus 0.1 Å, and hollows of different stacking aren't told apart. Wavenumbers are with the slab held still, so by the reduced mass the stretch of a bond to one of its atoms is too low, by up to about half where that atom is much the lighter. The layer is held still too, so the stretch of a heavy atom's bond to one of its light atoms can be several times too low. The layer's copies are spectators, and whatever the equation names is added to them. Every structure has that same count, which stay whole on the slab but are arranged anew, and its energy is taken against the layer alone, as its own search arranged it, which needn't be the lowest way. What is added can squeeze the spectators into the rest of a small cell, which can cost more than on a wide face at this coverage. Only a metal atom that is added, bare or in a complex, may bond to spectators, and not if one of its ligands is their like. Any other bond to one counts as another species, and so as another step. Whether such a layer would form, or last at a process's temperature, isn't tested here.", "the_layer_alone_in_rev-vdW-DF2": {"copies_by_their_bonds": {"I to 1 Al": 3, "I to 1 Al and 1 Ti": 2, "I to 2 Al and 1 Ti": 2, "I to 2 Al": 2}}, "known_errors": ["Against 9 binding energies of H, O and small molecules on Ru, Rh and Ir, derived from measurements, the mean absolute error was 0.33 eV (29% of the mean size) in rev-vdW-DF2, 0.49 (43%) in r²SCAN+rVV10, 0.33 (29%) in optB88-vdW and 0.29 (25%) in RPBE. In rev-vdW-DF2, all of them were too strong. RPBE's error is mostly that of NH₃ and two alkanes, which it binds too weakly or not at all. In rev-vdW-DF2, 7 differences between them of over 0.2 eV (0.61 on average) were 25% off, and 100% had the right sign. So rev-vdW-DF2 missed our pass mark (0.2 eV and 25%, with differences under 50% off and 85% right in sign). Trends between faces are barely tested. No measured case had a halogen, a precursor or a large ligand, or was on Mo or a compound.", "That check is of clean faces. Among spectators only two values were checked, water's binding among O on Ru and CO's barrier to burning among O on Rh (with 0.44 of a layer, against the measured 0.5), and the mean absolute error was 0.18 eV (20% of the mean size) in rev-vdW-DF2, 0.33 (37%) in r²SCAN+rVV10, 0.18 (21%) in optB88-vdW and 0.27 (30%) in RPBE. These are too few for a pass.", "A lower arrangement may exist. A fragment that is no step's reactant has seldom had such a start.", "Of 161 random states and tops on covered faces, a search twice as long from another seed found one lower by over 0.1 eV for 29 (18%), by 1.12 eV at most, and only a higher one for 25. It found one for 1 of the 2 that had none.", "In 14 random cases with no spin in the narrower cells, VASP's r²SCAN+rVV10 gave the saddles' heights over their two ends within 0.008 eV of this program's on average (1.0% of their mean size), and 0.04 eV at worst."], "search": "The learned potential PET-MAD relaxed 68 starts, and then 32 changes to the lowest. Some were set aside, as it bonded to a spectator (18 starts); one of the slab's atoms left its site (3 starts). Another learned potential relaxed the lowest again. DFT relaxed 5 of the proposed structures.", "reaction": "CH3(g) → CH3*", "its_energy_eV": {"covered": {"rev-vdW-DF2": -1.2, "r²SCAN+rVV10": -0.97, "optB88-vdW": -1.15, "RPBE": -0.48, "range": "0.72 eV, 76% of their mean size (0.23 eV without RPBE)", "signs": "agree"}, "clean": {"rev-vdW-DF2": -1.94, "r²SCAN+rVV10": -1.76, "optB88-vdW": -1.95, "RPBE": -1.61}}, "rise_from_the_clean_face_eV": {"rev-vdW-DF2": 0.73, "r²SCAN+rVV10": 0.78, "optB88-vdW": 0.8, "RPBE": 1.13, "range": "0.40 eV, 47% of their mean size (0.07 eV without RPBE)", "signs": "agree"}, "in_rev-vdW-DF2": {"bonded": "C to 1 Al", "bonded_on_the_clean_face": "C to 1 Al", "bonds_to_the_slab_Å": {"C1–Al(s)": [2.02]}, "own_bonds_Å": {"C1–H2": 1.1, "C1–H3": 1.1, "C1–H4": 1.1}, "bader_charge_e": -0.68, "bader_charges_e": {"C1": -0.68, "H2": -0.01, "H3": 0.01, "H4": 0.01}, "work_function_eV": {"the_layer_alone": 5.03, "with_it": 4.98}, "to_the_nearest_spectators_Å": ["H4–I(l) 3.21", "H2–I(l) 3.34", "C1–I(l) 3.52"], "structure_Å": "C1 0.00 0.00 2.06; H2 0.98 0.25 2.49; H3 -0.73 0.74 2.43; H4 -0.30 -1.00 2.41; Al(s) 0.04 0.02 0.05; I(l) -1.28 -4.04 2.10; I(l) 4.15 1.25 2.17; I(l) 1.15 3.32 1.78"}, "doubts": ["Some of these results are doubtful; see the notes after them."], "notes_on_the_results": {"doubts": ["In rev-vdW-DF2 4 of 5 starts of CH3* didn't stay as they were. The lowest of those moved an atom of the surface by 2.0 Å, 0.61 eV below the given state, which may be short-lived."]}, "run_times": ["a search for a fragment's layers with the learned potential PET-MAD (102 atoms): 2,331 s on 16 vCPUs (AMD EPYC).", "anneals by molecular dynamics, and relaxations with a learned potential, and not DFT (93 atoms): 126 s on one shared H100.", "relaxations with a learned potential, and not DFT, 2 runs (93 to 97 atoms): 2 to 3 s each on one shared H100.", "rev-vdW-DF2 relaxation of a slab in our DFT code, 10 runs (93 to 97 atoms): 80 to 383 s each on 16 vCPUs (AMD EPYC, Intel Xeon).", "rev-vdW-DF2 single point on a slab in our DFT code, with a search for lower electronic states, 3 runs (93 to 97 atoms): 19 to 282 s each on 16 vCPUs (AMD EPYC).", "a search for a fragment's poses with the learned potential PET-MAD (88 atoms): 124 s on 16 vCPUs (AMD EPYC).", "a search for a fragment's poses among spectators with the learned potential PET-MAD (97 atoms): 327 s on 16 vCPUs (AMD EPYC).", "r²SCAN+rVV10 single point on a slab in our DFT code, with a search for lower electronic states, 2 runs (93 to 97 atoms): 163 to 199 s each on 16 vCPUs (AMD EPYC, Intel Xeon).", "optB88-vdW single point on a slab in our DFT code, with a search for lower electronic states, 2 runs (93 to 97 atoms): 54 to 116 s each on 16 vCPUs (AMD EPYC, Intel Xeon).", "RPBE single point on a slab in our DFT code, with a search for lower electronic states, 2 runs (93 to 97 atoms): 51 to 84 s each on 16 vCPUs (AMD EPYC, Intel Xeon).", "rev-vdW-DF2 force constants of an adsorbate by finite differences in our DFT code (97 atoms): 822 s on 16 vCPUs (Intel Xeon)."]}